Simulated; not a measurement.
{"formula": "BaMgVF6", "space_group": "P-31c", "property": "dielectric response", "method": {"name": "r²SCAN+U (U = 1 eV on V) finite displacements for the vibrations and the Born charges, by forces and Berry phases, and HSE06 perturbation theory for the electronic permittivity, at 0 K, in its magnetic order", "program": "dft", "known_error": "In our tests of this method on magnetic insulators in which HSE06 gave a value, most of them with a U, the electronic permittivity was typically 5% from the measured one (12 crystals, whose mean errors reached 10%), and the static one typically 7% (15, many measured at room temperature, whose mean errors reached 21%)."}, "notes": ["Perturbation theory here doesn't take r²SCAN with spin, so the electronic permittivity is HSE06's, on the same structure.", "The indices and the reflectance, at normal incidence, hold well below the gap and above the vibrations, and the polarisability is by Clausius and Mossotti's relation. A single permittivity is a mean over directions, and the single index and the reflectance follow from the mean electronic permittivity. The principal indices are listed lowest first, and the birefringence is their spread.", "Tensors have x along a and y in the plane of a and b, and a Born tensor is that of the atom at its site's listed position, with a row for each direction of the field.", "The listed frequencies are harmonic, at Γ and transverse, with each degenerate set given once. Stability away from Γ wasn't calculated.", "The remaining notes are on the crystal's structure and ground state.", "In our tests on five chlorides and bromides, the gap in r²SCAN with a U was up to 1.5 eV too narrow. We have tested no fluoride, whose gap may be several eV too narrow.", "r²SCAN+U can choose the wrong magnetic order, or give one to a crystal that really has none."], "caution": "The crystal's structure or ground state is in some doubt; see the notes after the results.", "structure": {"cell": {"a": 5.41, "c": 11.091}, "sites": [["Ba", "2b", 0, 0, 0], ["Mg", "2c", "1/3", "2/3", 0.25], ["V", "2d", "2/3", "1/3", 0.25], ["F", "12i", 0.0132, 0.3782, 0.1498]], "relaxed_in": "r²SCAN+U (U = 1 eV on V)", "starting_structure": "a calculated one from the Alexandria database"}, "values": {"static_permittivity": 6.45, "electronic_permittivity": 2.07, "ionic_permittivity": 4.38, "refractive_index": 1.44, "principal_refractive_indices": [1.438, 1.438, 1.442], "birefringence": 0.004, "reflectance_below_the_gap": 0.032, "electronic_polarisability_Å3_per_formula_unit": 8.83, "static_permittivity_tensor": [[6.13, 0, 0], [0, 6.13, 0], [0, 0, 7.09]], "electronic_permittivity_tensor": [[2.07, 0, 0], [0, 2.07, 0], [0, 0, 2.08]], "born_charges_e": [{"site": "Ba", "mean": 2.63, "tensor": [[2.47, -0.05, 0], [0.05, 2.47, 0], [0, 0, 2.93]]}, {"site": "Mg", "mean": 2.0, "tensor": [[2.12, 0, 0], [0, 2.12, 0], [0, 0, 1.76]]}, {"site": "V", "mean": 1.94, "tensor": [[2.06, 0, 0], [0, 2.06, 0], [0, 0, 1.7]]}, {"site": "F", "mean": -1.09, "tensor": [[-1.22, 0.01, 0.31], [0, -1.0, -0.25], [0.32, -0.26, -1.06]]}], "infrared_active_frequencies_cm-1": [77, 78, 104, 113, 176, 194, 237, 285, 316, 340, 386, 393, 428, 431], "permittivity_that_each_adds": [1.14, 0.01, 1.67, 0.0, 0.1, 0.06, 0.1, 0.02, 0.02, 0.05, 0.0, 0.75, 0.33, 0.13], "other_optical_frequencies_cm-1": [76, 93, 126, 131, 171, 176, 193, 201, 236, 290, 318, 346, 386, 397, 397, 399, 438, 440, 443, 524], "highest_polar_longitudinal_frequency_cm-1": 529}, "ground_state": {"method": "r²SCAN+U", "program": "dft", "energy_above_hull_meV_per_atom": 30, "magnetic_order": "ferromagnetic", "kind_of_order_is_decided_in_this_method": false}, "notes_on_the_results": {"notes": ["Of the 4.38 that the ions add to the mean permittivity, 1.67 comes from the vibration at 104 cm⁻¹ (kinetic energy 54% Ba and 34% F), 1.14 from that at 77 cm⁻¹ (66% F and 32% Ba) and 0.75 from that at 393 cm⁻¹ (57% F, 32% V and 11% Mg). The polar vibrations' mean frequency, weighted by what each adds and taken over inverse squares, is 110 cm⁻¹.", "The lowest optical vibration's kinetic energy is 62% F, 27% V and 11% Mg, and the highest one's 51% F, 33% Mg and 17% V.", "The structure's symmetry forbids piezoelectricity.", "For comparison, the crystal was relaxed again and calculated wholly in PBEsol, with a U of 2.4 eV on V. Its volume there is 0.9% smaller. Its gap on the k-mesh is then 2.29 eV. That gives a mean electronic permittivity of 2.25 and a static one of 6.73, with the lowest vibration at 77 cm⁻¹. That relaxation, and any run in PBEsol with phonons or Berry phases, count in this record's times, but not in its values.", "The remaining notes are on the crystal's structure and ground state.", "The magnetic order is undecided, since the lowest states are too close to rank with confidence.", "The gap depends on the order: in r²SCAN+U and on the same k-points, another state, with opposed spins and no net moment, has a gap that is 0.10 eV wider."]}, "run_times": {"this_property": ["r²SCAN+U finite-difference Γ-point phonons with their ground state (18 atoms, 75 k-points, spin-polarised): 3.8 min on 16 vCPUs (Intel Xeon).", "r²SCAN+U single point with Berry-phase polarisation (18 atoms, 108 k-points, spin-polarised): 21 s on 4 vCPUs (Intel Xeon).", "r²SCAN+U single point with Berry-phase polarisation, 9 runs (18 atoms, 108 k-points, spin-polarised): 21 to 57 s each on 16 vCPUs (Intel Xeon), summing to 5.7 min.", "HSE06 single point (18 atoms, 32 k-points, spin-polarised): 45 s on 16 vCPUs (Intel Xeon).", "HSE06 DFPT permittivity and Born charges with their ground state (18 atoms, 32 k-points, further k-points of its own for the field's response, spin-polarised): 3.5 min on 32 vCPUs (Intel Xeon).", "PBEsol+U single point, 2 runs (18 atoms, spin-polarised): 10 s (48 k-points) and 23 s (196 k-points) on 4 vCPUs (AMD EPYC).", "PBEsol+U relaxation (18 atoms, 48 k-points, spin-polarised, 5 steps): 13 s on 16 vCPUs (AMD EPYC).", "PBEsol+U single point with band energies, 2 runs (18 atoms, 196 k-points, spin-polarised): 12 s (bands at 15 k-points) and 14 s (bands at 36 k-points) on 16 vCPUs (AMD EPYC).", "PBEsol+U DFPT Γ-point phonons, permittivity and Born charges with their ground state (18 atoms, 75 k-points, further k-points of its own for the field's response, spin-polarised): 1.7 min on 16 vCPUs (Intel Xeon).", "Together these used 5.3 vCPU-hours."]}}